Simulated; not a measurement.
{"material": "amorphous Ti₀.₉Sc₀.₁O₁.₉₅ on Ge", "family": "amorphous insulators on silicon, germanium and other cubic channels", "design": {"channel": "Ge", "host": "Ti", "guest": "Sc", "share": 0.1, "nitrogen": 0}, "what": "one periodic stack of amorphous Ti₀.₉Sc₀.₁O₁.₉₅ and Ge(001), with two interfaces", "formula": "Sc4Ti39Ge88O100", "method": "A stack is periodic, with two abrupt interfaces on Ge(001), and has no native oxide, interlayer, hydrogen or fixed charge. The insulator has just enough extra anions to take the electrons of the faces' cut bonds. The insulator was melted and quenched between the faces by the learned potential PET-MAD, with every mass set to 25 u, under restraints that keep the channel whole, its back bonds free of anions, the anions apart and the film unpolarised. Then r²SCAN relaxed it for up to about eight steps at one k-point, with the channel's inner planes held, and lined up the two sides by the potentials at their atoms. The insulator's edges are medians over 6 cells of the glass alone, which PET-MAD quenched and r²SCAN relaxed. They are from PBE0 with 1/ε∞ of exact exchange, in one snapshot of PET-MAD's zero-point and 300 K vibrations. The channel's edges are HSE06's at r²SCAN's lattice, with the valence edge raised as spin–orbit coupling raises r²SCAN's. The code is our DFT code, but for the channel's lattice and spin–orbit shift and the glass's ε∞, which are VASP's.", "check_against_measurements": {"summary": "This method failed its check, against internal photoemission from one group on 12 channels and photoemission from seven groups on silicon. Between channels, a change in the insulator's conduction edge over the channel's valence edge was 0.68 eV off (root mean square), where 0.5 was allowed and predicting no change gives 0.70. A change of insulator was 0.69 eV off for electrons, against 0.64, and 0.87 for holes, against 0.92. Without silica, both were about twice as far off as predicting no change. Against internal photoemission, the conduction edges of insulators other than silica lay 0.5 eV too low on silicon, on average, and 0.5 eV too high on germanium. Barriers for holes were 0.7 eV too high on average, and Al₂O₃'s and HfO₂'s on silicon 0.9 to 2.3 eV too high. Nine of the alloy channels weren't compared, SiGe among them. The channel's gap, which the barrier for electrons subtracts, is unchecked, as are the density, the permittivity and the bonds.", "properties": {}}, "caveats": ["The potential feels no long-range field, and it sets where the ions near the interface end up, and so the interface's dipole. Melting eight pairs again in r²SCAN moved their mean barriers by up to 0.7 eV, and the standard errors leave that out.", "A stack has a gap if r²SCAN gives it over 0.3 eV at its one k-point. The others are averaged in, and the mean is unsound if they are the majority.", "By our own rule, a cell is partly crystallised if its cations' strongest Bragg peak is over half a perfect crystal's. Glassy ones have 0.15 to 0.4 of it, and some lie between.", "The hybrid's gaps of these glasses can miss those of real films by about 2 eV either way. Silica's is 9.9 eV against a measured 8.9 (Afanas'ev and Stesmans, 2000)."], "this_stack": {"electron_barrier_ev": 1.413, "hole_barrier_ev": 2.736, "r2scan_gap_at_one_k_point_ev": 0.968}, "mean_of_all_stacks": {"electron_barrier_ev": 1.274, "hole_barrier_ev": 2.876, "percent_with_a_gap": 90.0}, "partly_crystallised": false, "strongest_bragg_peak_of_the_cations": 0.27, "mean_atom_of_the_channel_faces": {"bonds_to_insulator_anions": 2.062, "bonds_to_insulator_cations": 0.062, "bonds_along_the_face": 0.0, "share_with_under_four_bonds": 0.062}, "largest_force_left_ev_angstrom": 0.487, "quench_ps": 14.4, "structure_from_learned_potential": {"lattice_angstrom": [[11.361, 0.0, 0.0], [0.0, 11.361, 0.0], [0.0, 0.0, 31.708]], "sites_fractional": [["Ge", 0.0264, 0.0253, 0.4537], ["Ge", 0.2479, 0.2342, 0.455], ["Ge", 0.0093, 0.5186, 0.4472], ["Ge", 0.2098, 0.7288, 0.444], ["Ge", 0.5305, 0.0169, 0.4414], ["Ge", 0.7287, 0.2354, 0.4479], ["Ge", 0.5074, 0.5368, 0.4517], ["Ge", 0.7283, 0.7323, 0.4434], ["Ge", 0.1314, 0.3753, 0.4083], ["Ge", 0.3765, 0.128, 0.4044], ["Ge", 0.1124, 0.8799, 0.4028], ["Ge", 0.3697, 0.6323, 0.4032], ["Ge", 0.6154, 0.3832, 0.4073], ["Ge", 0.8808, 0.129, 0.4069], ["Ge", 0.6312, 0.8746, 0.3978], ["Ge", 0.8742, 0.6248, 0.4015], ["Ge", 0.0044, 0.2537, 0.3611], ["Ge", 0.2505, 0.9994, 0.36], ["Ge", 0.9952, 0.7518, 0.3576], ["Ge", 0.2515, 0.4976, 0.3601], ["Ge", 0.4994, 0.2537, 0.3598], ["Ge", 0.7591, 0.0045, 0.3585], ["Ge", 0.4972, 0.7519, 0.3575], ["Ge", 0.7475, 0.4973, 0.3597], ["Ge", 0.125, 0.125, 0.3135], ["Ge", 0.375, 0.375, 0.3135], ["Ge", 0.125, 0.625, 0.3135], ["Ge", 0.375, 0.875, 0.3135], ["Ge", 0.625, 0.125, 0.3135], ["Ge", 0.875, 0.375, 0.3135], ["Ge", 0.625, 0.625, 0.3135], ["Ge", 0.875, 0.875, 0.3135], ["Ge", 0.0, 0.0, 0.2687], ["Ge", 0.25, 0.25, 0.2687], ["Ge", 0.0, 0.5, 0.2687], ["Ge", 0.25, 0.75, 0.2687], ["Ge", 0.5, 0.0, 0.2687], ["Ge", 0.75, 0.25, 0.2687], ["Ge", 0.5, 0.5, 0.2687], ["Ge", 0.75, 0.75, 0.2687], ["Ge", 0.125, 0.375, 0.2239], ["Ge", 0.375, 0.125, 0.2239], ["Ge", 0.125, 0.875, 0.2239], ["Ge", 0.375, 0.625, 0.2239], ["Ge", 0.625, 0.375, 0.2239], ["Ge", 0.875, 0.125, 0.2239], ["Ge", 0.625, 0.875, 0.2239], ["Ge", 0.875, 0.625, 0.2239], ["Ge", 0.0, 0.25, 0.1791], ["Ge", 0.25, 0.0, 0.1791], ["Ge", 0.0, 0.75, 0.1791], ["Ge", 0.25, 0.5, 0.1791], ["Ge", 0.5, 0.25, 0.1791], ["Ge", 0.75, 0.0, 0.1791], ["Ge", 0.5, 0.75, 0.1791], ["Ge", 0.75, 0.5, 0.1791], ["Ge", 0.125, 0.125, 0.1344], ["Ge", 0.375, 0.375, 0.1344], ["Ge", 0.125, 0.625, 0.1344], ["Ge", 0.375, 0.875, 0.1344], ["Ge", 0.625, 0.125, 0.1344], ["Ge", 0.875, 0.375, 0.1344], ["Ge", 0.625, 0.625, 0.1344], ["Ge", 0.875, 0.875, 0.1344], ["Ge", 0.9938, 0.0062, 0.0913], ["Ge", 0.2534, 0.2446, 0.0876], ["Ge", 0.003, 0.4993, 0.0875], ["Ge", 0.2465, 0.7544, 0.0883], ["Ge", 0.5013, 0.9973, 0.0876], ["Ge", 0.7461, 0.2531, 0.0888], ["Ge", 0.4952, 0.506, 0.0917], ["Ge", 0.7536, 0.7469, 0.0896], ["Ge", 0.1242, 0.3682, 0.0429], ["Ge", 0.3725, 0.1136, 0.0401], ["Ge", 0.1261, 0.8952, 0.0472], ["Ge", 0.3712, 0.6229, 0.0451], ["Ge", 0.6223, 0.3891, 0.0479], ["Ge", 0.8625, 0.1179, 0.0449], ["Ge", 0.6214, 0.8606, 0.0449], ["Ge", 0.8788, 0.6271, 0.0432], ["Ge", 0.9725, 0.2588, 0.002], ["Ge", 0.1985, 0.0444, 0.9947], ["Ge", 0.979, 0.7895, 0.0052], ["Ge", 0.2686, 0.4739, 0.9986], ["Ge", 0.486, 0.275, 0.0058], ["Ge", 0.7544, 0.9761, 0.9975], ["Ge", 0.5226, 0.7034, 0.9944], ["Ge", 0.7501, 0.5024, 0.9991], ["Ti", 0.2056, 0.6623, 0.6255], ["Ti", 0.1331, 0.9826, 0.8406], ["O", 0.2291, 0.5184, 0.9475], ["O", 0.1678, 0.4263, 0.8504], ["Ti", 0.8282, 0.5818, 0.8383], ["Ti", 0.351, 0.1713, 0.5525], ["O", 0.2425, 0.2486, 0.6942], ["O", 0.2631, 0.0689, 0.8572], ["O", 0.6503, 0.6357, 0.6522], ["Ti", 0.5698, 0.5125, 0.686], ["O", 0.6148, 0.3493, 0.8198], ["O", 0.0123, 0.3955, 0.5642], ["O", 0.4613, 0.6343, 0.7176], ["O", 0.4776, 0.936, 0.8756], ["O", 0.8591, 0.37, 0.9932], ["O", 0.1653, 0.1584, 0.5704], ["Ti", 0.5159, 0.4773, 0.8314], ["Ti", 0.2595, 0.9133, 0.6591], ["O", 0.9215, 0.9802, 0.6443], ["O", 0.8781, 0.4069, 0.6364], ["O", 0.4359, 0.4179, 0.6814], ["O", 0.2713, 0.8429, 0.7107], ["O", 0.6601, 0.9023, 0.6606], ["Ti", 0.3401, 0.6053, 0.9145], ["Ti", 0.5823, 0.1367, 0.9264], ["O", 0.6235, 0.6342, 0.4665], ["Ti", 0.2834, 0.4167, 0.684], ["Ti", 0.1632, 0.804, 0.9215], ["O", 0.3727, 0.7713, 0.7796], ["O", 0.722, 0.0146, 0.545], ["O", 0.9713, 0.2351, 0.947], ["O", 0.8206, 0.1845, 0.6749], ["O", 0.1024, 0.9237, 0.5841], ["Ti", 0.7625, 0.304, 0.638], ["Ti", 0.6712, 0.1614, 0.5402], ["O", 0.7458, 0.4757, 0.943], ["O", 0.4925, 0.8978, 0.7319], ["O", 0.6356, 0.8064, 0.8047], ["O", 0.7947, 0.6292, 0.7857], ["O", 0.2974, 0.7998, 0.6217], ["O", 0.6742, 0.5401, 0.8629], ["Ti", 0.2045, 0.2036, 0.6332], ["Ti", 0.5427, 0.988, 0.6876], ["O", 0.6431, 0.394, 0.6522], ["Ti", 0.8498, 0.9936, 0.8176], ["O", 0.1976, 0.379, 0.6331], ["O", 0.6068, 0.1138, 0.7108], ["O", 0.6096, 0.7543, 0.8989], ["O", 0.2566, 0.8144, 0.4878], ["Sc", 0.8563, 0.3956, 0.5378], ["O", 0.7874, 0.8148, 0.4845], ["O", 0.1144, 0.6233, 0.4675], ["Ti", 0.7579, 0.2938, 0.8247], ["Ti", 0.0818, 0.5302, 0.8762], ["O", 0.9043, 0.8302, 0.8067], ["O", 0.9639, 0.4578, 0.9047], ["O", 0.9141, 0.5169, 0.7175], ["Ti", 0.4033, 0.5904, 0.5502], ["O", 0.5303, 0.5957, 0.7966], ["O", 0.6966, 0.0407, 0.9516], ["O", 0.0, 0.6104, 0.8334], ["O", 0.3501, 0.2148, 0.6068], ["Ti", 0.4221, 0.0732, 0.8479], ["O", 0.3859, 0.3975, 0.8072], ["O", 0.1642, 0.8535, 0.8084], ["O", 0.833, 0.6677, 0.8911], ["O", 0.4234, 0.5289, 0.8764], ["O", 0.3322, 0.7762, 0.912], ["Ti", 0.9731, 0.8528, 0.6176], ["Ti", 0.1331, 0.0214, 0.5443], ["O", 0.4939, 0.847, 0.9729], ["O", 0.0576, 0.5712, 0.6327], ["O", 0.7486, 0.954, 0.8613], ["O", 0.1714, 0.6593, 0.8908], ["Ti", 0.7699, 0.8583, 0.54], ["O", 0.2649, 0.5912, 0.671], ["O", 0.0039, 0.9877, 0.5064], ["Ti", 0.6983, 0.6229, 0.9125], ["O", 0.745, 0.2504, 0.5817], ["O", 0.158, 0.0562, 0.6573], ["O", 0.6657, 0.6496, 0.9789], ["O", 0.4485, 0.6124, 0.9559], ["O", 0.0932, 0.7848, 0.651], ["O", 0.663, 0.7462, 0.7276], ["O", 0.3707, 0.3621, 0.9856], ["Ti", 0.1633, 0.1728, 0.7392], ["O", 0.7897, 0.3095, 0.757], ["O", 0.0697, 0.7478, 0.9627], ["O", 0.7882, 0.2818, 0.8838], ["Ti", 0.9739, 0.118, 0.6679], ["Ti", 0.5255, 0.7225, 0.7605], ["Sc", 0.279, 0.6554, 0.7338], ["Ti", 0.6208, 0.8612, 0.8578], ["O", 0.8734, 0.8843, 0.9809], ["O", 0.7659, 0.522, 0.5642], ["O", 0.673, 0.7567, 0.5673], ["O", 0.1702, 0.2819, 0.7795], ["O", 0.6286, 0.1205, 0.4666], ["O", 0.7594, 0.2673, 0.5017], ["O", 0.8651, 0.7334, 0.6397], ["O", 0.8692, 0.7786, 0.7152], ["Ti", 0.8084, 0.4712, 0.7537], ["Ti", 0.3763, 0.8716, 0.5179], ["O", 0.4451, 0.071, 0.9429], ["O", 0.2141, 0.6061, 0.7976], ["O", 0.4371, 0.0249, 0.7962], ["O", 0.5128, 0.1642, 0.5465], ["O", 0.9973, 0.0549, 0.8264], ["O", 0.5375, 0.1672, 0.8717], ["Ti", 0.8655, 0.3512, 0.927], ["O", 0.3073, 0.0083, 0.5407], ["O", 0.6607, 0.4928, 0.7295], ["O", 0.4266, 0.5149, 0.4982], ["O", 0.523, 0.5486, 0.5834], ["O", 0.2444, 0.4706, 0.7367], ["Ti", 0.0336, 0.413, 0.6181], ["Sc", 0.9846, 0.6592, 0.6868], ["Ti", 0.7353, 0.7693, 0.6746], ["O", 0.2505, 0.9322, 0.9561], ["O", 0.3981, 0.998, 0.661], ["Ti", 0.6685, 0.6128, 0.5918], ["O", 0.2628, 0.59, 0.5771], ["O", 0.9178, 0.4536, 0.4835], ["O", 0.4886, 0.9295, 0.4846], ["O", 0.0894, 0.6969, 0.7398], ["Ti", 0.4069, 0.9141, 0.9336], ["O", 0.0333, 0.236, 0.6352], ["O", 0.7883, 0.9682, 0.7608], ["Ti", 0.7925, 0.8013, 0.7655], ["Ti", 0.3485, 0.9201, 0.7592], ["O", 0.0897, 0.9068, 0.8891], ["O", 0.2316, 0.0419, 0.758], ["Ti", 0.0929, 0.7093, 0.7962], ["O", 0.1488, 0.1182, 0.4697], ["Sc", 0.7607, 0.1432, 0.7382], ["O", 0.5775, 0.2627, 0.9604], ["O", 0.4341, 0.7452, 0.5431], ["O", 0.9032, 0.8317, 0.5655], ["Ti", 0.238, 0.4248, 0.7961], ["O", 0.3132, 0.2595, 0.5044], ["O", 0.7718, 0.1399, 0.807], ["O", 0.0078, 0.1347, 0.7237], ["O", 0.853, 0.4328, 0.8168]]}, "structure_after_r2scan": {"lattice_angstrom": [[11.361, 0.0, 0.0], [0.0, 11.361, 0.0], [0.0, 0.0, 31.708]], "sites_fractional": [["Ge", 0.0214, 0.0244, 0.4519], ["Ge", 0.2432, 0.2306, 0.4534], ["Ge", 0.007, 0.5199, 0.4462], ["Ge", 0.2069, 0.7284, 0.442], ["Ge", 0.528, 0.0155, 0.4412], ["Ge", 0.7248, 0.2337, 0.4475], ["Ge", 0.503, 0.5356, 0.4505], ["Ge", 0.7234, 0.73, 0.4428], ["Ge", 0.1283, 0.3747, 0.4085], ["Ge", 0.3752, 0.127, 0.4043], ["Ge", 0.1096, 0.8799, 0.402], ["Ge", 0.3676, 0.6315, 0.4025], ["Ge", 0.6129, 0.3815, 0.4077], ["Ge", 0.8773, 0.1302, 0.4066], ["Ge", 0.6288, 0.8741, 0.3979], ["Ge", 0.8718, 0.6255, 0.4013], ["Ge", 0.0034, 0.2531, 0.3602], ["Ge", 0.2494, 0.9987, 0.3593], ["Ge", 0.9938, 0.7507, 0.3568], ["Ge", 0.2495, 0.4963, 0.3594], ["Ge", 0.499, 0.2524, 0.3591], ["Ge", 0.7575, 0.0034, 0.3579], ["Ge", 0.4961, 0.7511, 0.3568], ["Ge", 0.7459, 0.4963, 0.3593], ["Ge", 0.125, 0.125, 0.3135], ["Ge", 0.375, 0.375, 0.3135], ["Ge", 0.125, 0.625, 0.3135], ["Ge", 0.375, 0.875, 0.3135], ["Ge", 0.625, 0.125, 0.3135], ["Ge", 0.875, 0.375, 0.3135], ["Ge", 0.625, 0.625, 0.3135], ["Ge", 0.875, 0.875, 0.3135], ["Ge", 0.0, 0.0, 0.2687], ["Ge", 0.25, 0.25, 0.2687], ["Ge", 0.0, 0.5, 0.2687], ["Ge", 0.25, 0.75, 0.2687], ["Ge", 0.5, 0.0, 0.2687], ["Ge", 0.75, 0.25, 0.2687], ["Ge", 0.5, 0.5, 0.2687], ["Ge", 0.75, 0.75, 0.2687], ["Ge", 0.125, 0.375, 0.2239], ["Ge", 0.375, 0.125, 0.2239], ["Ge", 0.125, 0.875, 0.2239], ["Ge", 0.375, 0.625, 0.2239], ["Ge", 0.625, 0.375, 0.2239], ["Ge", 0.875, 0.125, 0.2239], ["Ge", 0.625, 0.875, 0.2239], ["Ge", 0.875, 0.625, 0.2239], ["Ge", 0.0, 0.25, 0.1791], ["Ge", 0.25, 0.0, 0.1791], ["Ge", 0.0, 0.75, 0.1791], ["Ge", 0.25, 0.5, 0.1791], ["Ge", 0.5, 0.25, 0.1791], ["Ge", 0.75, 0.0, 0.1791], ["Ge", 0.5, 0.75, 0.1791], ["Ge", 0.75, 0.5, 0.1791], ["Ge", 0.125, 0.125, 0.1344], ["Ge", 0.375, 0.375, 0.1344], ["Ge", 0.125, 0.625, 0.1344], ["Ge", 0.375, 0.875, 0.1344], ["Ge", 0.625, 0.125, 0.1344], ["Ge", 0.875, 0.375, 0.1344], ["Ge", 0.625, 0.625, 0.1344], ["Ge", 0.875, 0.875, 0.1344], ["Ge", 0.0036, 0.0003, 0.0905], ["Ge", 0.2548, 0.2398, 0.0885], ["Ge", 0.0032, 0.4987, 0.0894], ["Ge", 0.2502, 0.7529, 0.0885], ["Ge", 0.5005, 0.9979, 0.0872], ["Ge", 0.7549, 0.2462, 0.089], ["Ge", 0.5077, 0.493, 0.0934], ["Ge", 0.7475, 0.7481, 0.0859], ["Ge", 0.1223, 0.3635, 0.0459], ["Ge", 0.369, 0.1065, 0.0403], ["Ge", 0.1421, 0.898, 0.0451], ["Ge", 0.3775, 0.6093, 0.0505], ["Ge", 0.6351, 0.3798, 0.0471], ["Ge", 0.8807, 0.1202, 0.0436], ["Ge", 0.6243, 0.8813, 0.0365], ["Ge", 0.8863, 0.627, 0.0437], ["Ge", 0.9847, 0.2631, 0.9982], ["Ge", 0.2187, 0.0312, 0.9863], ["Ge", 0.9944, 0.7856, 0.0068], ["Ge", 0.2761, 0.4622, 0.0084], ["Ge", 0.4908, 0.2647, 0.0093], ["Ge", 0.7822, 0.9826, 0.995], ["Ge", 0.5207, 0.6542, 0.996], ["Ge", 0.765, 0.4979, 0.0009], ["Ti", 0.1952, 0.6635, 0.6242], ["Ti", 0.1385, 0.973, 0.8461], ["O", 0.2464, 0.5215, 0.9585], ["O", 0.1506, 0.405, 0.8452], ["Ti", 0.8207, 0.5857, 0.8433], ["Ti", 0.3453, 0.1679, 0.5508], ["O", 0.2292, 0.2511, 0.6915], ["O", 0.2639, 0.0627, 0.8629], ["O", 0.6376, 0.629, 0.6538], ["Ti", 0.5587, 0.5059, 0.6877], ["O", 0.6096, 0.3358, 0.8222], ["O", 0.9991, 0.3968, 0.564], ["O", 0.4528, 0.6262, 0.7194], ["O", 0.4783, 0.9132, 0.8757], ["O", 0.8668, 0.3675, 0.9887], ["O", 0.1523, 0.1557, 0.5697], ["Ti", 0.5007, 0.4562, 0.8303], ["Ti", 0.2545, 0.9151, 0.6606], ["O", 0.9087, 0.9787, 0.6415], ["O", 0.8656, 0.4068, 0.637], ["O", 0.4221, 0.4143, 0.6827], ["O", 0.2644, 0.8354, 0.7104], ["O", 0.6476, 0.8968, 0.6636], ["Ti", 0.348, 0.5705, 0.9177], ["Ti", 0.6034, 0.1251, 0.9282], ["O", 0.6197, 0.6311, 0.4658], ["Ti", 0.2693, 0.4177, 0.6823], ["Ti", 0.1905, 0.7802, 0.9256], ["O", 0.3576, 0.7532, 0.7794], ["O", 0.7164, 0.0119, 0.5457], ["O", 0.0002, 0.2629, 0.9424], ["O", 0.8106, 0.1826, 0.6747], ["O", 0.0914, 0.9218, 0.583], ["Ti", 0.7516, 0.3014, 0.6377], ["Ti", 0.6651, 0.1581, 0.5392], ["O", 0.7622, 0.4902, 0.9431], ["O", 0.481, 0.8888, 0.7356], ["O", 0.6243, 0.7972, 0.81], ["O", 0.7835, 0.6329, 0.7906], ["O", 0.2856, 0.8027, 0.6221], ["O", 0.6537, 0.5332, 0.8685], ["Ti", 0.1931, 0.2031, 0.63], ["Ti", 0.5347, 0.9826, 0.6925], ["O", 0.6316, 0.3877, 0.6543], ["Ti", 0.8542, 0.9897, 0.8186], ["O", 0.1871, 0.3773, 0.6307], ["O", 0.605, 0.1059, 0.7154], ["O", 0.5925, 0.7729, 0.9156], ["O", 0.2533, 0.8154, 0.4859], ["Sc", 0.8458, 0.4012, 0.5355], ["O", 0.7753, 0.8108, 0.486], ["O", 0.113, 0.6237, 0.4664], ["Ti", 0.7593, 0.2932, 0.8258], ["Ti", 0.0918, 0.5427, 0.8609], ["O", 0.9188, 0.8332, 0.8], ["O", 0.9615, 0.4849, 0.8937], ["O", 0.9022, 0.5207, 0.7204], ["Ti", 0.391, 0.5905, 0.5487], ["O", 0.52, 0.5864, 0.8005], ["O", 0.7396, 0.0523, 0.9479], ["O", 0.9785, 0.6423, 0.8352], ["O", 0.3402, 0.21, 0.6056], ["Ti", 0.4214, 0.0541, 0.8519], ["O", 0.3727, 0.3924, 0.801], ["O", 0.1693, 0.8641, 0.8039], ["O", 0.7897, 0.6908, 0.8887], ["O", 0.4078, 0.4802, 0.8775], ["O", 0.3574, 0.7374, 0.922], ["Ti", 0.9629, 0.8499, 0.6159], ["Ti", 0.1236, 0.0187, 0.5428], ["O", 0.5153, 0.8165, 0.9947], ["O", 0.0485, 0.568, 0.6343], ["O", 0.7507, 0.948, 0.8611], ["O", 0.1923, 0.6341, 0.8924], ["Ti", 0.7578, 0.8532, 0.5406], ["O", 0.2609, 0.5919, 0.6689], ["O", 0.9965, 0.9882, 0.5051], ["Ti", 0.6726, 0.6147, 0.9167], ["O", 0.7314, 0.2466, 0.5822], ["O", 0.1493, 0.057, 0.6578], ["O", 0.6744, 0.6422, 0.9889], ["O", 0.4956, 0.5775, 0.9476], ["O", 0.08, 0.782, 0.6502], ["O", 0.6533, 0.7422, 0.7305], ["O", 0.3791, 0.3584, 0.9902], ["Ti", 0.1532, 0.1633, 0.7331], ["O", 0.7832, 0.3098, 0.7588], ["O", 0.0883, 0.7362, 0.9652], ["O", 0.7978, 0.2908, 0.8843], ["Ti", 0.9616, 0.114, 0.6659], ["Ti", 0.5132, 0.7111, 0.7636], ["Sc", 0.2683, 0.6551, 0.7316], ["Ti", 0.6301, 0.8466, 0.8628], ["O", 0.887, 0.8741, 0.9803], ["O", 0.7489, 0.519, 0.565], ["O", 0.6595, 0.7559, 0.5697], ["O", 0.1588, 0.2693, 0.7746], ["O", 0.6265, 0.1182, 0.4668], ["O", 0.7554, 0.2661, 0.5017], ["O", 0.8522, 0.7323, 0.6407], ["O", 0.8565, 0.7767, 0.7159], ["Ti", 0.7967, 0.4736, 0.7564], ["Ti", 0.3707, 0.8715, 0.5168], ["O", 0.4985, 0.0206, 0.9501], ["O", 0.1723, 0.5989, 0.8043], ["O", 0.4223, 0.0115, 0.7993], ["O", 0.5062, 0.1594, 0.5449], ["O", 0.0007, 0.043, 0.8343], ["O", 0.5397, 0.145, 0.8752], ["Ti", 0.8848, 0.3697, 0.923], ["O", 0.2988, 0.0066, 0.5399], ["O", 0.6485, 0.4904, 0.7324], ["O", 0.4206, 0.5164, 0.4973], ["O", 0.5055, 0.5483, 0.5844], ["O", 0.2225, 0.4747, 0.735], ["Ti", 0.0205, 0.4114, 0.6177], ["Sc", 0.9735, 0.6585, 0.6863], ["Ti", 0.7223, 0.763, 0.6758], ["O", 0.2888, 0.9085, 0.9552], ["O", 0.3936, 0.9962, 0.6637], ["Ti", 0.6519, 0.6103, 0.5926], ["O", 0.2494, 0.5934, 0.5755], ["O", 0.9121, 0.463, 0.4836], ["O", 0.4866, 0.9282, 0.485], ["O", 0.0817, 0.7008, 0.7383], ["Ti", 0.4563, 0.87, 0.9371], ["O", 0.0206, 0.2347, 0.6343], ["O", 0.7741, 0.9639, 0.7644], ["Ti", 0.7813, 0.7987, 0.7657], ["Ti", 0.3338, 0.9113, 0.762], ["O", 0.1142, 0.8756, 0.8901], ["O", 0.2369, 0.0402, 0.7493], ["Ti", 0.0706, 0.73, 0.7938], ["O", 0.1455, 0.1139, 0.468], ["Sc", 0.7629, 0.1414, 0.7393], ["O", 0.5729, 0.2465, 0.9615], ["O", 0.4253, 0.7448, 0.5431], ["O", 0.893, 0.8213, 0.5647], ["Ti", 0.22, 0.4113, 0.7923], ["O", 0.3052, 0.2565, 0.5039], ["O", 0.7906, 0.1402, 0.8084], ["O", 0.9931, 0.1222, 0.7226], ["O", 0.8428, 0.4373, 0.8176]]}, "definitions": "The barrier for holes is the channel's valence edge less the insulator's, and that for electrons is the insulator's conduction edge less the channel's. By our own rule, the glass's valence edge passes over one filled level for every 20 anions, which in oxides usually puts it 0.2 to 0.7 eV under the highest, and with nitrogen can put it further. Its conduction edge passes over up to as many empty levels that are spread over fewer than ten atoms.", "run_times": ["r²SCAN and HSE06 on the channel's crystal in our DFT code (8 atoms): 44 s on 16 vCPUs (Intel Xeon).", "melt, quench and vibrations of the glass with PET-MAD, 6 runs (106 atoms): 1,578 to 1,669 s each on 4 vCPUs (AMD EPYC).", "r²SCAN relaxation of the glass in our DFT code, 6 runs (106 atoms): 140 to 824 s each on 16 vCPUs (AMD EPYC, Intel Xeon).", "levels of the glass in our DFT code, once with HSE06 and twice with dielectric-dependent PBE0, 6 runs (106 atoms): 296 to 1,146 s each on 16 vCPUs (AMD EPYC, Intel Xeon).", "melt and quench of the insulator on the channel with PET-MAD, 10 runs (231 atoms): 574 to 2,072 s each on 16 vCPUs (AMD EPYC, Intel Xeon).", "r²SCAN relaxation of the stack in our DFT code, 10 runs (231 atoms): 263 to 1,031 s each on 16 vCPUs (AMD EPYC, Intel Xeon)."]}